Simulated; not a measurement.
{"formula": "Ni5Al2Si", "space_group": "Pbam", "property": "orbital make-up of the electronic states", "method": {"name": "r²SCAN, with Löwdin's projections of the states", "program": "our DFT code", "known_error": "In our tests on 61 crystals, our DFT code and VASP agreed within 0.05 eV on a centre and 1 point on a share nine times in ten, but another choice of orbitals often changes a share by 10 to 60% of itself, and typically moves a centre by 0.1 eV, or by 0.3 for an early metal's d and 0.7 for a metal's p."}, "notes": ["Our DFT code projects the states on free atoms' orbitals, made orthogonal by Löwdin's method, and our own script averages over energy, so counts and shares are approximate.", "A shell's centre is the mean energy of the middle 80% of its filled states, over all its element's atoms, and its marks are the means around their 10% and 90% points. Its count includes its share of the bonds, so a formally empty shell has one too.", "Energies are from the Fermi level, and states are counted down to −12 eV, or −17 for Al 3p and Si 3p. A shell may have gaps between its marks, so its centre is a mean and needn't be a level. Weight in a distant band can pull a mark far out, and the centre too.", "Densities of states are of both spins, and are converged to about 5%, except beside narrow peaks and in dips. Those at the Fermi level are averaged over about 0.1 eV, so beside a steep edge they take in its tail.", "The rest of the states lies in shells that aren't named, such as most elements' outer s, or in no orbital, as between the atoms. Most metals' empty p shells aren't projected on, so their neighbours' counts and shares take in part of that weight."], "values": {"filled_shells": {"Ni 3d": {"electrons_per_atom": 8.9, "centre_eV": -2.38, "lower_mark_eV": -4.3, "upper_mark_eV": -1.0}, "Al 3p": {"electrons_per_atom": 2.4, "centre_eV": -4.66, "lower_mark_eV": -8.9, "upper_mark_eV": -1.5}, "Si 3p": {"electrons_per_atom": 3.0, "centre_eV": -5.12, "lower_mark_eV": -8.2, "upper_mark_eV": -1.9}}, "states_at_the_fermi_level_per_eV_per_atom": 0.6, "mean_states_per_eV_per_atom_in_ranges_from_the_fermi_level": {"−1.5 to 0 eV": 0.89, "−0.3 to 0 eV": 0.59, "0 to 0.3 eV": 0.51, "0 to 1.5 eV": 0.33}, "shares_at_the_fermi_level_percent": {"Ni 3d": 71, "Al 3p": 15, "Si 3p": 5, "the rest": 9}, "states_at_the_fermi_level_per_eV_per_atom_of_its_element": {"Ni 3d": 0.68, "Al 3p": 0.37, "Si 3p": 0.23}}, "structure": {"cell": {"a": 4.903, "b": 9.621, "c": 3.762}, "sites": [["Ni", "2a", 0, 0, 0], ["Ni", "4g", 0.0813, 0.261, 0], ["Ni", "4h", 0.1789, 0.6038, 0.5], ["Al", "4h", 0.1663, 0.857, 0.5], ["Si", "2c", 0, 0.5, 0]], "relaxed_in": "r²SCAN", "starting_structure": "a calculated one from the Alexandria database"}, "ground_state": {"method": "r²SCAN", "program": "our DFT code", "energy_above_hull_meV_per_atom": 0, "magnetic_order": "none"}, "notes_on_the_results": {"notes": ["Within 1.5 eV of the Fermi level the density of states, per eV and atom and averaged over about 0.1 eV, is highest (2.10) at the lower end of that range. Within 1.5 eV of the Fermi level it is lowest (0.17) at +1.45 eV."]}, "run_times": {"this_property": ["Our DFT code, r²SCAN single point with density of states (16 atoms, 280 k-points, 1,764-point k-mesh for the density of states): 49 s on 16 vCPUs (AMD EPYC)."]}}